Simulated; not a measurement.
{"formula": "C11H8CdClN3S", "space_group": "P-1", "property": "relaxed structure and formation energy", "method": {"name": "r²SCAN+rVV10", "program": "dft", "known_error": "On molecular and organic crystals with hydrogen in our tests, none with a Hubbard U, it put 14 formation energies 0.1 eV per atom below their measured enthalpies, and made volumes 5% too small, on average. Its competing phases and elements may have used any of our builds. Put on one zero, their energies agreed within 0.13 meV per atom in nine of ten, but about one magnetic run in fifty ended in another state."}, "notes": ["The hull is built from a list of measured and predicted phases of these elements, in the same method. Most of those were relaxed by a learned potential and then loosely by DFT, which in a few left the potential's cell as it was.", "The formation energy leaves out zero-point energy, which matters with so much hydrogen.", "An organic compound can lie far above the hull and still keep, since its bonds change only over high barriers.", "The groups are judged by their atoms' distances, and leave out bonds to metals.", "A label such as C1 counts that element's sites, in the structure's order.", "Our list of phases has no other structure of this formula, so none was compared.", "The gap in r²SCAN+rVV10 is typically 20 to 30% too narrow, by our tests."], "structure": {"cell": {"a": 7.56, "b": 9.268, "c": 9.466, "alpha": 104.42, "beta": 105.48, "gamma": 105.06}, "sites": [["Cd", "2i", 0.0216, 0.2917, 0.4163], ["C", "2i", 0.0567, 0.3059, 0.0907], ["C", "2i", 0.1064, 0.8455, 0.9543], ["C", "2i", 0.1085, 0.3643, 0.9798], ["C", "2i", 0.2123, 0.9397, 0.1101], ["C", "2i", 0.2211, 0.0188, 0.4836], ["C", "2i", 0.2723, 0.4999, 0.0287], ["C", "2i", 0.2767, 0.0348, 0.8735], ["C", "2i", 0.3171, 0.5117, 0.2903], ["C", "2i", 0.352, 0.0869, 0.1461], ["C", "2i", 0.3807, 0.5747, 0.1866], ["C", "2i", 0.3835, 0.1365, 0.0255], ["N", "2i", 0.1425, 0.8931, 0.8386], ["N", "2i", 0.1598, 0.3815, 0.244], ["N", "2i", 0.2056, 0.1425, 0.4882], ["H", "2i", 0.0242, 0.3061, 0.8563], ["H", "2i", 0.1859, 0.8996, 0.2028], ["H", "2i", 0.2991, 0.0661, 0.775], ["H", "2i", 0.3116, 0.5435, 0.9411], ["H", "2i", 0.3944, 0.5672, 0.4153], ["H", "2i", 0.4349, 0.1618, 0.2666], ["H", "2i", 0.4903, 0.2512, 0.0497], ["H", "2i", 0.5121, 0.6789, 0.2316], ["S", "2i", 0.2512, 0.8492, 0.477], ["Cl", "2i", 0.2278, 0.547, 0.6512]], "relaxed_in": "r²SCAN+rVV10", "before_relaxation": {"source": "a measured one from the Crystallography Open Database", "space_group": "P-1", "cell": {"a": 8.015, "b": 9.253, "c": 9.553, "alpha": 103.03, "beta": 106.94, "gamma": 106.3}, "sites": [["Cd", "2i", 0.0133, 0.2918, 0.4161], ["C", "2i", 0.0585, 0.309, 0.0974], ["C", "2i", 0.104, 0.8435, 0.952], ["C", "2i", 0.1153, 0.3693, 0.9913], ["C", "2i", 0.2046, 0.9373, 0.107], ["C", "2i", 0.2091, 0.0209, 0.4825], ["C", "2i", 0.2746, 0.5043, 0.0444], ["C", "2i", 0.2818, 0.0323, 0.8798], ["C", "2i", 0.3088, 0.5136, 0.3], ["C", "2i", 0.3443, 0.0821, 0.1458], ["C", "2i", 0.3741, 0.5764, 0.2011], ["C", "2i", 0.3825, 0.132, 0.0309], ["N", "2i", 0.1456, 0.8904, 0.8396], ["N", "2i", 0.154, 0.383, 0.2512], ["N", "2i", 0.1891, 0.139, 0.481], ["H", "2i", 0.0462, 0.3188, 0.8853], ["H", "2i", 0.1773, 0.9019, 0.1843], ["H", "2i", 0.3098, 0.0653, 0.8015], ["H", "2i", 0.3144, 0.5461, 0.9747], ["H", "2i", 0.3752, 0.5643, 0.4063], ["H", "2i", 0.4121, 0.1456, 0.2494], ["H", "2i", 0.4745, 0.2309, 0.0541], ["H", "2i", 0.484, 0.6664, 0.2394], ["S", "2i", 0.244, 0.8534, 0.4827], ["Cl", "2i", 0.2165, 0.5415, 0.6538]]}}, "values": {"formation_energy_eV_per_atom": -0.079, "energy_above_hull_meV_per_atom": 235, "cohesive_energy_eV_per_atom": 5.02, "band_gap_eV": 2.76, "gap_is_direct": false, "least_direct_gap_eV": 2.86, "density_g_per_cm3": 2.07, "volume_Å3_per_atom": 11.6, "magnetic_order": "none", "covalent_groups_of_non_metals_per_formula_unit": {"C10H8N2": 1, "CNS": 1}, "dimensions_of_bonding": 1, "is_polar": false, "nearest_neighbours_Å": {"C–H": 1.08, "C–N": 1.17, "C–S": 1.63, "Cd–N": 2.3, "Cd–Cl": 2.57}, "neighbours": {"Cd": "3 N (1 at 2.30, 1 at 2.35 and 1 at 2.36 Å), 2 Cl at 2.57 and 2.74 Å and 1 S at 2.71 Å [CdN₃Cl₂S octahedron, angles 70 to 101°]", "C1 and C2": "1 N at 1.34 to 1.35 Å and 2 C at 1.39 to 1.48 Å", "C3, C4, C6, C9, C10 and C11": "1 H at 1.08 Å and 2 C at 1.39 Å (C–C–C 118 to 120°)", "C5": "1 N at 1.17 Å and 1 S at 1.63 Å (N–C–S 178°)", "C7 and C8": "1 H at 1.08 to 1.09 Å, 1 N at 1.33 Å and 1 C at 1.39 Å (N–C–C 123°)", "N1 and N2": "2 C at 1.33 to 1.35 Å (119 to 120° apart) and 1 Cd at 2.35 to 2.36 Å", "N3": "1 C at 1.17 Å and 1 Cd at 2.30 Å (C–N–Cd 151°)", "H1, H2, H3, H4, H5, H6, H7 and H8": "1 C at 1.08 to 1.09 Å", "S": "1 C at 1.63 Å and 1 Cd at 2.71 Å (C–S–Cd 104°)", "Cl": "2 Cd at 2.57 and 2.74 Å (95° apart)"}, "shortest_distances_of_other_pairs_Å": {"Cd–Cd": 3.93}, "lowest_mixture_of_other_formulas": [{"formula": "C", "share_of_atoms": 0.42}, {"formula": "NH4Cl", "space_group": "P-43m", "share_of_atoms": 0.24, "formation_energy_eV_per_atom": -0.706, "structure_is_from": "the Materials Project"}, {"formula": "NH3", "space_group": "P2_13", "share_of_atoms": 0.16, "formation_energy_eV_per_atom": -0.365, "structure_is_from": "the Materials Project"}, {"formula": "C3H6N6", "space_group": "P2_1/c", "share_of_atoms": 0.1, "formation_energy_eV_per_atom": -0.23}, {"formula": "CdS", "space_group": "P6_3mc", "share_of_atoms": 0.08, "formation_energy_eV_per_atom": -0.786, "structure_is_from": "the Materials Project"}], "energy_above_that_mixture_meV_per_atom": 235}, "measured": ["Measured at 294 K: a = 8.015 Å, b = 9.253 Å, c = 9.553 Å, α = 103.03°, β = 106.94° and γ = 106.30° (Chen et al., Acta Crystallographica C, 2007; COD 2016309). The relaxed volume is 5.4% smaller. In the measured cell, the relaxed fractional coordinates put every atom but H within 0.17 Å of its measured place, and every H within 0.31 Å. A measured place of H is often rough, above all where it was found with X-rays, which hardly see H and put it too near the atom that it is bonded to. One C atom's nearest N in the measured crystal lies at 1.15 Å, and in the relaxed one those two lie 1.17 Å apart. Either the calculation or the measurement may be at fault, since published coordinates are often much less sure than the cell."], "notes_on_the_results": {"notes": ["DFT reaches this structure both by itself and after a learned potential has taken the relaxation's first steps. No distortion of lower symmetry was looked for, except any that an order of spins or orbitals brings, so the crystal may be unstable against one.", "Its volume ends 5% smaller than in the measured structure from which it began. The calculation leaves out thermal and zero-point expansion.", "Through its 3 N, 1 S and 2 Cl, Cd shares an edge with 1 Cd. That count leaves out C.", "The strongest bonds, judged by their lengths, form chains, and the shortest contact between those is H–H at 2.06 Å. Between atoms other than H it is C–C at 3.32 Å.", "The formation energy is relative to hcp Cd, graphite, N₂ molecules, H₂ molecules, orthorhombic S₈ and Cl₂ molecules.", "No moments survive from a start with parallel spins.", "The band gap is indirect, from the zone-boundary point k = (0.5, −0.5, 0) to the zone-boundary point k = (0, 0, 0.5). The least direct gap lies at a point near k = (−0.39, 0.46, 0.06). Here k is in the reciprocal axes of the conventional cell."]}, "run_times": {"relaxation_and_ground_state": ["The learned potential PET-MAD, first guess at the structure, which DFT may not use (50 atoms): 27 s on 4 vCPUs (Intel Xeon).", "r²SCAN+rVV10 single point, 2 runs (50 atoms, 18 k-points, spin-polarised): 16 to 17 s each on 16 vCPUs (AMD EPYC).", "r²SCAN+rVV10 relaxation, 4 runs (50 atoms): from 15 s (18 k-points, 2 steps) to 46 s (18 k-points, 15 steps) on 16 vCPUs (AMD EPYC), summing to 2.0 min.", "r²SCAN+rVV10 single point with band energies, 2 runs (50 atoms, 18 k-points): 21 s (bands at 77 k-points) and 23 s (bands at 52 k-points) on 16 vCPUs (AMD EPYC).", "Together these used 54 vCPU-minutes."]}}